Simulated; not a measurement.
{"formula": "ScNiP", "space_group": "Pnma", "property": "orbital make-up of the electronic states", "method": {"name": "r²SCAN, with Löwdin's projections of the states", "program": "our DFT code", "known_error": "In our tests on 61 crystals, our DFT code and VASP agreed within 0.05 eV on a centre and 1 point on a share nine times in ten, but another choice of orbitals often changes a share by 10 to 60% of itself, and typically moves a centre by 0.1 eV, or by 0.3 for an early metal's d and 0.7 for a metal's p."}, "notes": ["Our DFT code projects the states on free atoms' orbitals, made orthogonal by Löwdin's method, and our own script averages over energy, so counts and shares are approximate.", "A shell's centre is the mean energy of the middle 80% of its filled states, over all its element's atoms, and its marks are the means around their 10% and 90% points. Its count includes its share of the bonds, so a formally empty shell has one too.", "Energies are from the Fermi level, and states are counted down to −12 eV, or −17 for Sc 3d and P 3p. A shell may have gaps between its marks, so its centre is a mean and needn't be a level. Weight in a distant band can pull a mark far out, and the centre too.", "Densities of states are of both spins, and are converged to about 5%, except beside narrow peaks and in dips. Those at the Fermi level are averaged over about 0.1 eV, so beside a steep edge they take in its tail.", "The rest of the states lies in shells that aren't named, such as most elements' outer s, or in no orbital, as between the atoms. Most metals' empty p shells aren't projected on, so their neighbours' counts and shares take in part of that weight.", "The d shell of Sc is wide enough to take in part of the neighbours' states, so its weight in the filled states and at the Fermi level can be too high."], "caution": "The crystal's structure or ground state is in some doubt; see the notes after the results.", "values": {"filled_shells": {"Sc 3d": {"electrons_per_atom": 2.0, "centre_eV": -3.0, "lower_mark_eV": null, "upper_mark_eV": -0.8}, "Ni 3d": {"electrons_per_atom": 8.9, "centre_eV": -2.47, "lower_mark_eV": -4.4, "upper_mark_eV": -1.1}, "P 3p": {"electrons_per_atom": 4.0, "centre_eV": -4.72, "lower_mark_eV": -6.6, "upper_mark_eV": -1.7}}, "states_at_the_fermi_level_per_eV_per_atom": 0.05, "mean_states_per_eV_per_atom_in_ranges_from_the_fermi_level": {"−1.5 to 0 eV": 0.52, "−0.3 to 0 eV": 0.052, "0 to 0.3 eV": 0.23, "0 to 1.5 eV": 0.48}, "shares_at_the_fermi_level_percent": {"Sc 3d": 52, "Ni 3d": 31, "P 3p": 8, "the rest": 9}, "states_at_the_fermi_level_per_eV_per_atom_of_its_element": {"Sc 3d": 0.078, "Ni 3d": 0.047, "P 3p": 0.011}}, "structure": {"cell": {"a": 6.326, "b": 3.73, "c": 7.034}, "sites": [["Sc", "4c", 0.0198, 0.25, 0.1857], ["Ni", "4c", 0.1401, 0.25, 0.5608], ["P", "4c", 0.2668, 0.25, 0.8825]], "relaxed_in": "r²SCAN", "starting_structure": "a calculated one from the Materials Project"}, "ground_state": {"method": "r²SCAN", "program": "our DFT code", "energy_above_hull_meV_per_atom": 0, "magnetic_order": "none"}, "notes_on_the_results": {"notes": ["Part of Sc 3d lies far down, among the s bands, which pull its lower mark down to −8.1 eV, so that isn't given as a value.", "Within 1.5 eV of the Fermi level the density of states, per eV and atom and averaged over about 0.1 eV, is highest (0.94) at −0.85 eV. Within 1.5 eV of the Fermi level it is lowest (0.035) at −0.10 eV.", "The remaining notes are on the crystal's structure and ground state.", "The ground state's bands, in r²SCAN, touch or overlap only slightly, and that functional can close a real gap."]}, "run_times": {"this_property": ["Our DFT code, r²SCAN single point with density of states (12 atoms, 300 k-points, 1,980-point k-mesh for the density of states): 40 s on 16 vCPUs (AMD EPYC)."]}}